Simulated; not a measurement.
{"formula": "Rb2NaCo(CN)6", "space_group": "P2_1/c", "property": "lattice thermal conductivity", "of": {"temperature_K": 300}, "method": {"name": "the phonons' Boltzmann equation with three-phonon, four-phonon and isotope scattering, and wave-like tunnelling between branches, on forces from r²SCAN", "program": "The DFT code, phono3py 4.13 and FourPhonon 1.3, with our own scripts for the force constants", "known_error": "In our tests near 300 K, some in PBEsol, crystals that were too anharmonic for this method or had imaginary modes came out at 0.3 to 4 times the measured value."}, "notes": ["The crystal is taken as perfectly ordered, and any mixing of its elements on one kind of site, as in a solid solution, would usually lower the conductivity, and greatly if their masses differ widely.", "Wavevectors q are in the reciprocal axes of the conventional cell.", "The remaining notes are on the crystal's structure and ground state.", "The gap in r²SCAN is typically 20 to 30% too narrow, by our tests.", "r²SCAN puts the magnetic metals Cr, Fe and Co too low in energy beside many of their compounds, so this crystal's energy above the hull may be too high."], "caution": "Some of these results are doubtful; see the notes after them.", "values": {"conductivity_W_per_m_K": null}, "structure": {"cell": {"a": 7.199, "b": 7.654, "c": 12.594, "beta": 124.1}, "sites": [["Rb", "4e", 0.2237, 0.0731, 0.7484], ["Na", "2a", 0, 0, 0], ["Co", "2d", 0.5, 0, 0.5], ["C", "4e", 0.2563, 0.1349, 0.4676], ["C", "4e", 0.3279, 0.7033, 0.9608], ["C", "4e", 0.4, 0.0192, 0.3277], ["N", "4e", 0.1035, 0.2186, 0.4454], ["N", "4e", 0.2181, 0.6721, 0.4353], ["N", "4e", 0.3366, 0.0343, 0.2205]], "relaxed_in": "r²SCAN", "starting_structure": "a calculated one from the Materials Project"}, "ground_state": {"method": "r²SCAN", "program": "dft", "energy_above_hull_meV_per_atom": 46, "magnetic_order": "none"}, "notes_on_the_results": {"notes": ["The conductivity isn't settled, since the calculation gives its phonons a mean width of 26.1% of their frequencies, counting none as over 100%, which is too wide for the method, whose limit is 8%. That width may be the method's error, since the crystal has stiff bonds, with phonons up to 2210 cm⁻¹, and where such bonds swing, as in a molecular ion, this method can overstate four-phonon scattering. Without four-phonon scattering, whose calculated rates are unsure once they are so high, the mean width would be 4.6%. The fitted force constants give no imaginary phonon.", "The solution itself came to 0.76 W/(m K), as a mean over directions. That and the figures below may be far off, and count as no values. In our tests, crystals that were too anharmonic mostly came out at 0.4 to 0.9 times their measured conductivities, but CuI at 4 times. The force constants were fitted to the forces in 70 randomly displaced supercells, with Born charges found by perturbation theory with r²SCAN.", "By direction, the solution came to 0.74 W/(m K) along a, 0.77 along b and 0.74 along c, and its principal values are 0.73, 0.77 and 0.79. The lowest lies 23° from c.", "The heat capacity is 1.70 MJ/(m³ K). In displacements as large as classical thermal motion's, the cubic forces are 16% of the harmonic ones. The strongest bonds set that figure, which says little of a loosely held atom. Over all the modes, most of which carry little heat, the phonons' widths are on average 26.1% of their frequencies, and would be 4.6% without four-phonon scattering. Four-phonon collisions make 54% of the scattering of those that carry the heat.", "Half of the heat is carried by phonons below 26 cm⁻¹, and nine tenths below 75, in a spectrum that reaches 2210 and whose widest gap runs from 586 to 2173. Half is carried by free paths of over 5.8 nm, in modes that hold 0.38% of the heat capacity. Half is carried by phonons that are faster than 1.7 km/s, and half by those that live longer than 3.1 ps. These medians follow whichever modes still carry the heat, so more scattering can raise them.", "By frequency, in steps of 20 cm⁻¹ from zero, the shares of the heat are 25, 52, 9, 4, 3 and 1%, with 5% above 120. By branch, counted from the lowest at each wavevector, the first 6 carry 27, 31, 19, 4, 1 and 1%, and the other 90 together 17%.", "These are the 8 modes with the largest shares of the heat on this mesh of 147 wavevectors, each with its number of equivalent wavevectors, its frequency, speed and lifetime, and their joint share: branch 3 at q = (0, 1/7, 0), ×2, 24 cm⁻¹, 3.7 km/s, 5.7 ps, 6.0%; branch 3 at q = (1/7, 0, 0), ×2, 26 cm⁻¹, 3.1 km/s, 5.3 ps, 5.5%; branch 2 at q = (0, 1/7, 0), ×2, 14 cm⁻¹, 2.1 km/s, 12 ps, 4.3%; branch 1 at q = (1/7, 1/7, −1/3), ×4, 19 cm⁻¹, 1.6 km/s, 6.8 ps, 3.6%; branch 2 at q = (1/7, 0, 0), ×2, 18 cm⁻¹, 2.1 km/s, 7.3 ps, 3.4%; branch 2 at q = (1/7, 1/7, −1/3), ×4, 23 cm⁻¹, 1.9 km/s, 4.2 ps, 3.1%; branch 1 at q = (1/7, 0, 0), ×2, 16 cm⁻¹, 1.9 km/s, 7.9 ps, 3.1%; branch 2 at q = (1/7, 1/7, 0), ×4, 21 cm⁻¹, 2.1 km/s, 4.1 ps, 3.1%. The modes nearest Γ also stand for the longer waves that the mesh misses, so their shares, and those of the lowest frequencies, depend on the mesh. The four-phonon rates are sampled at random, so the lifetime and share of a mode that is scattered mostly that way can be far off.", "It would be 32% higher without four-phonon scattering, the same with one isotope of each element, and the same by relaxation times, which treat every collision as resisting the flow. Tunnelling between modes gives 78% of it, or 0.59 W/(m K), which is left out of the shares of the heat above. Our own correction for the longest sound waves, which phono3py's mesh samples poorly, gives 5% of the conductivity. In grains of 100 nm, whose walls scatter every phonon, it is 0.75 W/(m K), or 99% as much. That includes 0.59 W/(m K) of tunnelling, which was calculated again with the walls' scattering added to the modes' widths. Of the heat in those grains, tunnelling aside, half is carried below 26 cm⁻¹ and nine tenths below 78, and the lowest three branches carry 75%. With tunnelling, the conductivity within such a grain is 0.73 W/(m K) along a, 0.75 along b and 0.73 along c. Tunnelling isn't calculated again for the mean values without four-phonon scattering and with one isotope of each element, but is held at 0.59 W/(m K).", "By the fitted force constants, the lowest optical mode at Γ is 35 cm⁻¹, with 60% of its kinetic energy on Rb, 16% on N, 12% on C and 10% on Co; and the lowest mode of the waves that double the cell, at q = (0, 0, 1/2), is 23 cm⁻¹, moving the atoms mostly along a, with 46% of its kinetic energy on Rb, 21% on N, 16% on C and 13% on Co. Under 40 cm⁻¹ the fit can be off by tens of cm⁻¹, and can hide a weak instability. A mode can be low because its atoms are heavy, so these shares needn't show which atom is held most loosely.", "At 300 K its phonons are strongly damped. Heat then also shifts their frequencies, which is left out, and can change the value by a third or more. The widths and the four-phonon share may be too high, and the conductivity too low, since the crystal has stiff bonds, with phonons up to 2210 cm⁻¹, and where such bonds swing, as in a molecular ion, this method can overstate four-phonon scattering.", "A separate calculation of its harmonic spectrum, by frozen waves, found no imaginary mode at its own wavevectors."]}, "run_times": {"this_property": ["Drawing of randomly displaced supercells: 3 s on 4 vCPUs (AMD EPYC).", "r²SCAN single point, 74 runs: from 8 s (96 atoms, 2 k-points) to 43 s (160 atoms, 6 k-points) on 16 vCPUs, summing to 22 min.", "r²SCAN DFPT permittivity and Born charges with their ground state (32 atoms, 24 k-points, further k-points of its own for the field's response): 22 s on 16 vCPUs (AMD EPYC).", "phono3py and FourPhonon, phonon Boltzmann transport with three-phonon scattering and randomly sampled four-phonon processes, after a fit of force constants to given forces (32 atoms, 147 three-phonon q-points): 7.1 min on 16 vCPUs (AMD EPYC).", "Together these used 7.8 vCPU-hours."]}}